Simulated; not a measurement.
{"formula": "Y2Fe3Ge5", "space_group": "Ibam", "property": "Bader charges", "method": {"name": "r²SCAN, with Bader's analysis of the density", "program": "our DFT code", "known_error": "In our tests on over 100 crystals, our DFT code's and VASP's mean charges of an element differed by 0.01 e in the median, and by about 0.3 e at most, in perchlorates, where our DFT code's match a calculation with all the electrons."}, "notes": ["Sites are numbered by element in the order of the structure's list, and are given only where an element's atoms differ by 0.05 e or more.", "A range is over the atoms of one site, which the magnetic order or its distortion makes unlike.", "A Bader charge is not an oxidation state: in a salt it's usually smaller, and in an alloy it also counts how the atoms share the space.", "Our own script averages the atoms' charges, and gives any maximum of the density on a bond between two like atoms of a non-metal or metalloid to those atoms.", "Electrons between the atoms, as in an electride, count as an atom's unless the density has a maximum there.", "The remaining notes are on the crystal's structure and ground state.", "r²SCAN puts the magnetic metals Cr, Fe and Co too low in energy beside many of their compounds, so one that has been made can seem unstable, most of all where that element is among its competing phases.", "r²SCAN can give a metal moments that are too large, or that the real one lacks, and can choose the wrong order."], "caution": "The crystal's structure or ground state is in some doubt; see the notes after the results.", "values": {"mean_charges_e": {"Y": 1.67, "Fe": -0.1, "Ge": -0.61}, "charges_of_unlike_sites_e": {"Fe1": 0.13, "Fe2": -0.22, "Ge1": -0.5, "Ge2": -0.54, "Ge3": {"from": -0.76, "to": -0.71}}, "mean_basin_volumes_Å3": {"Y": 15.0, "Fe": 13.8, "Ge": 19.0}}, "structure": {"cell": {"a": 9.655, "b": 12.179, "c": 5.653}, "sites": [["Y", "8j", 0.2337, 0.3617, 0], ["Fe", "4a", 0, 0, 0.25], ["Fe", "8j", 0.0873, 0.6428, 0], ["Ge", "4b", 0.5, 0, 0.25], ["Ge", "8g", 0, 0.2149, 0.25], ["Ge", "8j", 0.1787, 0.0945, 0]], "relaxed_in": "r²SCAN", "starting_structure": "a calculated one from the Alexandria database"}, "ground_state": {"method": "r²SCAN", "program": "our DFT code", "energy_above_hull_meV_per_atom": 63, "magnetic_order": "antiferromagnetic"}, "notes_on_the_results": {"notes": ["The remaining notes are on the crystal's structure and ground state.", "In its magnetic order, a distortion strains the crystal by up to 0.7% and shifts atoms by up to 0.10 Å, which is averaged out in the structure that is given."]}, "run_times": {"this_property": ["Our DFT code, r²SCAN single point with Bader charges (40 atoms, 150 k-points, spin-polarised): 15 min on 16 vCPUs (Intel Xeon)."]}}